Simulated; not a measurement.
{"material": "amorphous Nb₂O₅", "defect": "Ru in place of Nb", "method": "These results are calculated by density functional theory, in the hybrid HSE06 unless a key names another functional. The film is modelled by 6 periodic cells, with no surface, which were chosen from 8 for a low energy and a wide gap. First the learned potential PET-MAD-S 1.6 quenched them from the melt at about 60 K/ps, with springs to keep hot anions from pairing. r²SCAN then aged each by keeping whichever of over 100 local disturbances lowered it, and r²SCAN+rVV10 relaxed it to zero stress. Plain r²SCAN then relaxed its atoms once more. Each site is a random Nb atom of a cell. The film only relaxes about the defect, and isn't melted or annealed with it, so an impurity that was there during growth may be bonded otherwise. Our plane-wave PAW DFT code relaxed each charge at fixed volume and spin, first in r²SCAN (500 eV) from distorted starts and from the neighbouring charges' structures, and then in HSE06 (450 eV) from the best of those, at Γ. Spin–orbit coupling and zero-point motion are left out. Charged cells have Kumagai and Oba's correction, and vertical levels that of Gake et al., both in our own code, with the film's dielectric constants from perturbation theory in r²SCAN, at Γ in one to three of its cells.", "known_error": "In our tests, mostly on vacancies, H and main-group guests in oxides and nitrides, a site's thermodynamic level in HSE06 moved by 0.05 eV in VASP at the same structures (root mean square), by 0.2 in a cell four times as large, and by 0.2 with 60% more starts, which moved a mean of six sites by 0.1. Most hardly moved, and a few by 1 eV or more. Those starts moved HSE06's vertical levels by 0.4 eV, and formation energies in both HSE06 and r²SCAN by 0.2, apart from two sites in Si₃N₄. Where we compared them, HSE06's gaps of such cells lay from about 1.5 eV under measured ones (SiO₂ and AlN) to about 1 over (Nb₂O₅), so whether a level near an edge is in a real film's gap isn't settled.", "check_against_measurements": "In HSE06, eleven vertical levels in amorphous oxides were 0.9 eV from measured absorption, photoemission and detrapping energies (root mean square), which misses our bar of 0.6, though an absorption also has the attraction that these leave out. The error in a change was 1.2 eV, against 2.1 for predicting none. HSE06's thermodynamic levels in two silicate glasses failed against redox potentials in melts: under 80% of pairs were in order, and changes were worse than predicting none. A melt compensates each charge and these cells don't, and the errors follow the defect's charge, by about 1 eV for each unit.", "warnings": ["Some of these results are doubtful; see the notes after them."], "definitions": "A level is the Fermi level at which two relaxed charges are equal in energy, whatever barrier lies between them. A vertical level keeps the atoms of its first charge, and has no attraction between electron and hole. Each method's edges are its own highest filled and lowest empty levels of the same cell with nothing added. They can be tail states, and they and the film's own traps can lie on the miscoordinated atoms that a fast quench leaves. U is the level at which a charge gains an electron less that at which it loses one. It is given only at sites where every carrier is on or beside the defect, and the spin on the Ru changes in both steps with no bond between anions made or broken, so its mean needn't be the difference of the mean levels. A carrier counts as spread if under about half of it lies in a sphere of 15 atoms' volume. So small a cell can't hold a shallow, hydrogen-like state. A state with no unpaired electron is spin-restricted. Each method has its own state of each charge, which is the lowest that it found, except that one with a spread carrier has to be 0.7 eV lower to count, and one with a carrier trapped elsewhere 0.5 eV. Charges that weren't tried can be lower, as the film itself can trap further carriers. A bond is any contact within 0.45 Å of the covalent radii's sum that no third atom bridges at over 80°. Formation energies have the Fermi level at the method's own valence edge, and exchange atoms with hcp Ru and bcc Nb. They leave out what the glass itself gained, where undoing the defect shows a gain. If the Ru held all the change, its formal valence would be the charge plus 5. An atom's spin or share is that in its Voronoi cell.", "charges_tried": ["+1", "0", "−1", "−2", "−3"], "site": "6 of 6", "place_angstrom": [8.13, 6.07, 8.19], "bonds_of_the_Nb_that_was_there_in_r2scan": "O at 1.73, O at 1.90, O at 1.95, O at 2.02, O at 2.09 Å", "the_host_cells_atoms_by_number_of_bonds_in_r2scan": {"Nb": {"5": 9, "6": 20, "7": 1}, "O": {"2": 53, "3": 22}}, "structure_before_relaxing_made_from_the_r2scan_host": {"lattice_angstrom": [[11.808, 0.078, 0.172], [0.081, 12.061, 0.189], [0.17, 0.193, 11.564]], "positions_angstrom": {"Nb1": [1.4, 2.1, 8.36], "Nb2": [10.5, 6.53, 1.92], "Nb3": [9.65, 1.28, 10.69], "Nb4": [4.35, 5.59, 1.29], "Nb5": [10.53, -0.18, 7.41], "Nb6": [2.66, 8.62, 11.53], "Nb7": [7.25, 11.59, 5.54], "Nb8": [3.78, 3.42, 11.04], "Nb9": [0.38, 10.86, 0.09], "Nb10": [7.42, 11.78, 2.17], "Nb11": [10.66, 3.67, 7.76], "Nb12": [3.9, 12.07, 6.89], "Nb13": [3.47, 6.8, 9.14], "Nb14": [1.7, 10.19, 8.16], "Nb15": [0.68, 6.82, 7.58], "Nb16": [5.21, 10.24, 10.02], "Nb17": [7.76, 9.81, 8.14], "Nb18": [9.31, 5.23, 4.68], "Nb19": [3.85, 11.84, 0.8], "Nb20": [2.68, 10.87, 4.25], "Nb21": [6.18, 6.66, 3.49], "Nb22": [5.4, 8.5, 6.5], "Nb23": [10.26, 8.27, 10.38], "Nb24": [0.39, 8.08, 4.06], "Nb25": [10.78, 11.49, 3.69], "Nb26": [6.91, 3.83, 10.69], "Nb27": [8.99, 3.09, 1.9], "Nb28": [7.23, 8.33, 1.03], "Nb29": [9.76, 2.01, 5.07], "O30": [9.65, 0.31, 9.01], "O31": [8.76, 11.16, 7.08], "O32": [6.53, 8.37, 2.99], "O33": [4.56, 5.55, 3.13], "O34": [7.86, 4.0, 0.78], "O35": [9.3, 9.25, 8.92], "O36": [8.95, 4.15, 8.1], "O37": [3.13, 1.52, 7.48], "O38": [3.54, 11.09, 2.6], "O39": [8.52, 8.05, 11.17], "O40": [2.12, 8.45, 7.82], "O41": [8.92, 11.32, 3.78], "O42": [4.06, 8.52, 9.94], "O43": [11.63, 10.32, 7.73], "O44": [5.38, 2.93, 10.02], "O45": [1.07, 11.57, 3.88], "O46": [8.59, 12.14, 0.4], "O47": [10.52, 1.47, 3.41], "O48": [10.65, 0.1, 5.48], "O49": [1.2, 9.24, 1.0], "O50": [8.76, 3.35, 3.97], "O51": [7.39, 7.77, 7.79], "O52": [10.42, 3.85, 5.63], "O53": [1.55, 10.18, 10.07], "O54": [5.68, 9.51, 8.2], "O55": [1.85, -0.2, 0.31], "O56": [0.6, 7.28, 5.76], "O57": [7.88, 1.55, 2.22], "O58": [11.63, 7.89, 9.05], "O59": [11.06, 9.59, 4.28], "O60": [0.93, 3.16, 7.03], "O61": [9.0, 7.5, 2.02], "O62": [0.61, 0.41, 8.04], "O63": [2.15, 5.81, 8.1], "O64": [5.83, 7.07, 5.28], "O65": [11.31, 5.48, 7.65], "O66": [4.27, 9.58, 5.63], "O67": [11.33, 2.8, 9.3], "O68": [7.06, 9.7, 6.09], "O69": [6.43, 11.58, 3.91], "O70": [2.22, 11.02, 6.42], "O71": [6.16, 9.24, 11.4], "O72": [7.09, 10.8, 9.58], "O73": [10.04, 2.34, 0.6], "O74": [3.72, 12.33, 5.03], "O75": [10.76, 6.7, 0.09], "O76": [7.69, 5.64, 3.65], "O77": [3.58, 10.91, 8.48], "O78": [8.21, 2.59, 10.23], "O79": [10.92, 9.77, 11.18], "O80": [10.13, 4.73, 2.36], "O81": [9.44, 6.61, 9.2], "O82": [2.89, 4.44, 0.81], "O83": [3.63, 1.73, 0.57], "O84": [8.56, 5.84, 6.23], "O85": [6.29, 6.77, 12.87], "O86": [10.43, 6.61, 4.22], "O87": [5.85, 12.08, 6.72], "O88": [8.09, 1.23, 5.4], "O89": [7.86, 10.03, 1.57], "O90": [5.8, 11.97, 1.4], "O91": [12.19, 7.25, 2.57], "O92": [4.55, 7.18, 7.61], "O93": [3.89, 10.16, 11.7], "O94": [3.44, 7.24, 1.1], "O95": [5.35, 4.08, 0.52], "O96": [11.53, 12.59, 11.05], "O97": [1.99, 9.0, 4.07], "O98": [11.13, 11.21, 1.91], "O99": [4.16, 5.46, 10.14], "O100": [2.41, 2.93, 9.84], "O101": [6.97, 5.29, 9.54], "O102": [1.99, 7.28, 10.41], "O103": [4.86, 12.02, 10.57], "O104": [10.28, 1.85, 7.01], "Ru105": [8.13, 6.07, 8.19]}}, "gap_in_hse06_ev": 4.32, "gap_in_r2scan_ev": 3.23, "levels": [{"charges": "+1/0", "above_valence_edge_in_hse06_ev": 2.11, "below_conduction_edge_in_hse06_ev": 2.2, "above_valence_edge_in_r2scan_ev": 1.62}, {"charges": "0/−1", "above_valence_edge_in_hse06_ev": 2.93, "below_conduction_edge_in_hse06_ev": 1.38, "above_valence_edge_in_r2scan_ev": 2.12}, {"charges": "−1/−2", "above_valence_edge_in_hse06_ev": 2.88, "below_conduction_edge_in_hse06_ev": 1.44, "above_valence_edge_in_r2scan_ev": 2.22}, {"charges": "−2/−3", "above_valence_edge_in_hse06_ev": 3.44, "below_conduction_edge_in_hse06_ev": 0.87, "above_valence_edge_in_r2scan_ev": 2.62}, {"charges": "0/−2", "above_valence_edge_in_hse06_ev": 2.91, "below_conduction_edge_in_hse06_ev": 1.41, "above_valence_edge_in_r2scan_ev": 2.17}], "vertical_levels": [{"from_charge": "+1", "to_charge": "0", "above_valence_edge_in_hse06_ev": 3.62, "below_conduction_edge_in_hse06_ev": 0.7}, {"from_charge": "0", "to_charge": "+1", "above_valence_edge_in_hse06_ev": 0.98, "below_conduction_edge_in_hse06_ev": 3.34}, {"from_charge": "0", "to_charge": "−1", "above_valence_edge_in_hse06_ev": 4.28, "below_conduction_edge_in_hse06_ev": 0.04}, {"from_charge": "−1", "to_charge": "0", "above_valence_edge_in_hse06_ev": 1.62, "below_conduction_edge_in_hse06_ev": 2.7}, {"from_charge": "−1", "to_charge": "−2", "above_valence_edge_in_hse06_ev": 4.51, "below_conduction_edge_in_hse06_ev": -0.19, "notes_on_hse06": ["Here it lies within the conduction band."]}, {"from_charge": "−2", "to_charge": "−1", "above_valence_edge_in_hse06_ev": 1.91, "below_conduction_edge_in_hse06_ev": 2.41}, {"from_charge": "−2", "to_charge": "−3", "above_valence_edge_in_hse06_ev": 4.28, "below_conduction_edge_in_hse06_ev": 0.04}, {"from_charge": "−3", "to_charge": "−2", "above_valence_edge_in_hse06_ev": 2.91, "below_conduction_edge_in_hse06_ev": 1.4}], "u_by_charge_in_hse06_ev": {"0": 0.82, "−1": -0.05, "−2": 0.56}, "states_in_hse06": [{"charge": "+1", "unpaired_electrons": 2, "carriers": "on or beside the defect", "lowest_of_the_charges_tried_at_fermi_levels": "below 2.11 eV", "formation_energy_in_r2scan_ev": 5.55, "correction_included_in_hse06_ev": -0.07, "bonds_of_the_added_Ru": "O at 1.67, O at 1.72, O at 1.87, O at 1.94, O at 1.98 Å", "atoms_with_most_spin": [{"atom": "Ru105", "spin": 1.02}, {"atom": "O51", "spin": 0.42, "from_the_added_atom_angstrom": 1.7, "bonds": "Ru at 1.67 Å"}, {"atom": "O81", "spin": 0.39, "from_the_added_atom_angstrom": 1.7, "bonds": "Ru at 1.72, Nb at 2.56 Å"}], "unpaired_electrons_tried_in_either_method": [0, 2], "starts": {"HSE06": 2, "r²SCAN": 13}, "largest_force_ev_per_angstrom": 0.016, "relaxed_positions_of_atoms_that_moved_over_0.15_angstrom": {"Nb1": [1.61, 2.13, 8.17], "Nb3": [9.55, 1.18, 10.74], "Nb7": [7.4, 11.47, 5.51], "Nb11": [10.86, 3.69, 7.67], "Nb12": [4.06, 11.91, 6.81], "Nb17": [7.78, 10.16, 8.32], "Nb20": [2.59, 10.98, 4.19], "Nb22": [5.53, 8.45, 6.64], "Nb27": [9.0, 2.95, 1.97], "O34": [7.84, 3.83, 0.9], "O35": [9.06, 9.17, 9.05], "O36": [9.2, 4.38, 8.24], "O37": [3.25, 1.37, 7.4], "O40": [1.91, 8.5, 7.94], "O45": [1.01, 11.72, 3.87], "O51": [6.39, 4.54, 7.28], "O53": [1.54, 10.35, 10.05], "O54": [6.0, 9.27, 8.45], "O56": [0.6, 7.44, 5.73], "O58": [11.2, 7.63, 8.98], "O60": [1.03, 3.11, 6.82], "O63": [2.02, 5.91, 8.12], "O65": [11.4, 5.48, 7.33], "O66": [4.49, 9.69, 5.94], "O67": [11.63, 2.97, 9.16], "O68": [7.23, 9.65, 6.31], "O69": [6.46, 11.4, 3.95], "O72": [6.96, 11.13, 9.62], "O77": [3.69, 10.8, 8.43], "O81": [7.36, 7.1, 7.81], "O84": [8.56, 5.63, 6.1], "O87": [5.99, 11.96, 6.71], "O92": [4.43, 7.3, 7.65], "O100": [2.56, 2.96, 9.66], "O101": [7.25, 5.24, 9.75], "Ru105": [7.7, 5.42, 7.83]}}, {"charge": "0", "unpaired_electrons": 1, "carriers": "on or beside the defect", "lowest_of_the_charges_tried_at_fermi_levels": "above 2.11 eV and below 2.91 eV", "formation_energy_in_r2scan_ev": 7.17, "bonds_of_the_added_Ru": "O at 1.65, O at 1.87, O at 1.89, O at 1.96, O at 2.00 Å", "atoms_with_most_spin": [{"atom": "Ru105", "spin": 0.56}, {"atom": "O51", "spin": 0.38, "from_the_added_atom_angstrom": 1.7, "bonds": "Ru at 1.65 Å"}], "other_minima": [{"uncorrected_energy_over_this_in_hse06_ev": 0.3, "unpaired_electrons": 3}, {"uncorrected_energy_over_this_in_hse06_ev": 0.43, "unpaired_electrons": 3}, {"uncorrected_energy_over_this_in_hse06_ev": 0.51, "unpaired_electrons": 1}], "unpaired_electrons_tried_in_either_method": [1, 3], "starts": {"HSE06": 6, "r²SCAN": 15}, "largest_force_ev_per_angstrom": 0.017, "relaxed_positions_of_atoms_that_moved_over_0.15_angstrom": {"Nb1": [1.65, 2.21, 8.37], "Nb5": [10.16, -0.2, 7.4], "Nb7": [7.16, 11.47, 5.67], "Nb8": [4.0, 3.48, 10.99], "Nb9": [0.5, 10.98, 0.1], "Nb11": [10.91, 3.6, 7.67], "Nb13": [3.3, 6.83, 9.17], "Nb14": [1.76, 10.4, 8.26], "Nb15": [0.53, 6.88, 7.52], "Nb16": [5.26, 10.09, 10.02], "Nb17": [7.76, 9.4, 8.14], "Nb22": [5.13, 8.5, 6.47], "Nb26": [7.11, 3.94, 10.8], "Nb27": [9.06, 2.95, 2.02], "O30": [9.48, 0.38, 9.01], "O31": [8.69, 10.9, 7.01], "O34": [7.92, 3.89, 0.96], "O35": [9.43, 9.41, 8.97], "O36": [9.23, 4.34, 8.19], "O37": [3.35, 1.71, 7.34], "O40": [1.69, 8.61, 7.9], "O41": [9.02, 11.29, 3.57], "O43": [11.63, 10.78, 7.98], "O44": [5.59, 3.1, 10.0], "O51": [6.48, 4.94, 7.44], "O54": [5.73, 9.08, 8.26], "O56": [0.51, 7.42, 5.72], "O58": [11.16, 7.5, 8.98], "O60": [0.92, 2.94, 6.84], "O62": [1.34, 0.47, 8.56], "O63": [1.96, 5.89, 8.17], "O65": [11.44, 5.39, 7.32], "O66": [4.12, 9.68, 5.57], "O67": [11.65, 2.94, 9.24], "O68": [6.94, 9.55, 6.2], "O69": [6.5, 11.41, 3.99], "O70": [2.17, 11.17, 6.49], "O71": [6.15, 9.08, 11.39], "O72": [7.07, 10.55, 9.48], "O73": [10.04, 2.19, 0.67], "O77": [3.7, 10.86, 8.41], "O78": [8.36, 2.63, 10.29], "O81": [7.84, 7.5, 8.07], "O83": [3.8, 1.71, 0.41], "O88": [8.04, 1.07, 5.47], "O92": [4.1, 7.31, 7.47], "O95": [5.42, 4.23, 0.49], "O98": [11.3, 11.36, 1.93], "O100": [2.66, 3.12, 9.73], "O101": [7.45, 5.43, 9.88], "O103": [5.0, 11.9, 10.56], "Ru105": [7.9, 5.62, 7.94]}}, {"charge": "−1", "unpaired_electrons": 2, "carriers": "on or beside the defect", "formation_energy_in_r2scan_ev": 9.29, "correction_included_in_hse06_ev": 0.03, "bonds_of_the_added_Ru": "O at 1.72, O at 1.96, O at 1.99, O at 2.00, O at 2.03 Å", "atoms_with_most_spin": [{"atom": "Ru105", "spin": 1.27}, {"atom": "O81", "spin": 0.54, "from_the_added_atom_angstrom": 1.7, "bonds": "Ru at 1.72, Nb at 2.26 Å"}], "other_minima": [{"uncorrected_energy_over_this_in_hse06_ev": 0.28, "unpaired_electrons": 4}, {"uncorrected_energy_over_this_in_hse06_ev": 0.37, "unpaired_electrons": 0}, {"uncorrected_energy_over_this_in_hse06_ev": 1.38, "unpaired_electrons": 4, "carriers": "some trapped elsewhere in the film"}], "unpaired_electrons_tried_in_either_method": [0, 2, 4], "starts": {"HSE06": 5, "r²SCAN": 22}, "largest_force_ev_per_angstrom": 0.041, "relaxed_positions_of_atoms_that_moved_over_0.15_angstrom": {"Nb7": [7.2, 11.65, 5.72], "Nb17": [7.75, 9.62, 8.15], "O41": [9.08, 11.34, 3.51], "O69": [6.59, 11.57, 4.02], "O71": [6.11, 9.07, 11.48], "O72": [7.15, 10.51, 9.7], "O84": [8.71, 5.99, 6.26], "O98": [11.34, 11.24, 1.92], "O101": [7.14, 5.36, 9.75], "O103": [5.0, 11.91, 10.61]}}, {"charge": "−2", "unpaired_electrons": 1, "carriers": "on or beside the defect", "lowest_of_the_charges_tried_at_fermi_levels": "above 2.91 eV and below 3.44 eV", "formation_energy_in_r2scan_ev": 11.5, "correction_included_in_hse06_ev": 0.1, "bonds_of_the_added_Ru": "O at 1.89, O at 1.95, O at 1.99, O at 2.00, O at 2.02 Å", "atoms_with_most_spin": [{"atom": "Ru105", "spin": 0.78}], "other_minima": [{"uncorrected_energy_over_this_in_hse06_ev": 0.2, "unpaired_electrons": 3}, {"uncorrected_energy_over_this_in_hse06_ev": 1.17, "unpaired_electrons": 3, "carriers": "some trapped elsewhere in the film"}], "unpaired_electrons_tried_in_either_method": [1, 3, 5], "starts": {"HSE06": 4, "r²SCAN": 16}, "largest_force_ev_per_angstrom": 0.041, "relaxed_positions_of_atoms_that_moved_over_0.15_angstrom": {"Nb8": [3.88, 3.42, 10.92], "Nb9": [0.09, 10.56, -0.04], "Nb12": [3.91, 11.96, 6.79], "Nb19": [3.61, 11.84, 0.7], "Nb20": [2.51, 11.01, 4.19], "Nb23": [10.11, 7.86, 10.22], "O37": [3.16, 1.42, 7.35], "O38": [3.37, 11.24, 2.54], "O45": [0.94, 11.75, 3.84], "O55": [1.81, -0.24, 0.11], "O64": [5.67, 7.07, 5.26], "O66": [4.41, 9.68, 5.87], "O67": [11.47, 2.87, 9.23], "O72": [7.18, 10.65, 9.7], "O77": [3.46, 10.93, 8.39], "O79": [10.84, 9.63, 11.14], "O83": [3.67, 1.74, 0.43], "O84": [8.75, 5.95, 6.21], "O96": [11.45, 12.48, 11.11], "O100": [2.55, 2.95, 9.68], "O101": [7.17, 5.35, 9.71], "Ru105": [8.03, 5.97, 8.03]}}, {"charge": "−3", "unpaired_electrons": 0, "carriers": "on or beside the defect", "lowest_of_the_charges_tried_at_fermi_levels": "above 3.44 eV", "formation_energy_in_r2scan_ev": 14.12, "correction_included_in_hse06_ev": 0.15, "bonds_of_the_added_Ru": "O at 1.90, O at 1.99, O at 1.99, O at 2.04, O at 2.23 Å", "other_minima": [{"uncorrected_energy_over_this_in_hse06_ev": 0.2, "unpaired_electrons": 2}, {"uncorrected_energy_over_this_in_hse06_ev": 0.7, "unpaired_electrons": 4, "carriers": "some trapped elsewhere in the film"}], "unpaired_electrons_tried_in_either_method": [0, 2, 4], "starts": {"HSE06": 3, "r²SCAN": 12}, "largest_force_ev_per_angstrom": 0.027, "relaxed_positions_of_atoms_that_moved_over_0.15_angstrom": {"Nb1": [1.9, 1.78, 8.14], "Nb3": [9.74, 1.42, 10.67], "Nb7": [7.45, 11.51, 5.36], "Nb9": [0.03, 10.53, 0.0], "Nb10": [7.34, 11.89, 1.93], "Nb11": [10.61, 3.62, 7.92], "Nb12": [4.22, 11.42, 6.85], "Nb19": [3.58, 11.84, 0.76], "Nb22": [5.57, 8.36, 6.54], "Nb23": [10.04, 7.84, 10.17], "O37": [3.38, 1.16, 7.21], "O41": [9.08, 11.21, 4.05], "O48": [10.79, 0.16, 5.55], "O51": [7.1, 7.98, 7.81], "O53": [1.46, 10.03, 10.11], "O54": [5.46, 9.97, 7.97], "O60": [0.99, 2.97, 7.22], "O62": [0.73, 0.32, 8.12], "O64": [5.71, 7.07, 5.19], "O65": [11.43, 5.38, 7.82], "O66": [4.45, 9.66, 5.74], "O67": [10.86, 2.82, 9.55], "O69": [6.58, 11.58, 3.78], "O70": [2.27, 10.74, 6.41], "O72": [7.06, 10.62, 9.63], "O74": [3.81, 12.07, 5.05], "O77": [3.4, 10.93, 8.61], "O79": [10.77, 9.65, 11.16], "O81": [9.26, 6.62, 9.18], "O84": [8.74, 6.0, 6.18], "O87": [6.01, 12.06, 6.51], "O90": [5.74, 12.07, 1.27], "O96": [11.45, 12.46, 11.15], "O98": [11.11, 11.08, 1.99], "O100": [2.57, 2.74, 9.71], "O101": [7.08, 5.35, 9.75], "Ru105": [7.94, 5.92, 8.0]}}], "notes_on_the_results": {"warnings": ["A later check found that this learned potential's quench tends to leave Nb₂O₅ too open. We haven't tested how that affects the defects."]}}